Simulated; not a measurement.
{"series": "Binding of NH₃, to give M(I) with 1 × ammonia, at a net charge of +1", "what_changes": "the element M", "about": "These values are gathered from the members' own records, and the series may have further members that aren't given here. A pair of members is compared in the methods that have both. The methods disagree on it if two put it in opposite orders, each by more than any stated margin, and it's otherwise too close to tell if one is within that margin. Signs are counted likewise. A percentage is null where the mean size is within the margin. Agreement between methods doesn't show that they're right.", "quantities": [{"quantity": "log₁₀ K of binding, with 12 outer waters", "methods_and_checks": ["Single points in def2-TZVPD and SMD water, with any CCSD(T) in a local approximation (DLPNO) and near its basis limit, on B3LYP-D4's structures and vibrations of the lowest forms that a learned potential proposed, at 25 °C. Any CCSD(T) has ωB97M-V's outer waters. All methods share their arrangements, which scatter by about 6 kJ/mol a solute, so small differences between members may be chance. Against 553 binding constants that were measured, or follow from measured constants, ωB97M-V's values with 12 outer waters were 2.5 powers of ten off on average (50% of their mean size), with a mean error of +1.8. The other methods' average misses were: PBE0-D3(BJ) 3.3, r²SCAN-D4 2.9, CCSD(T) 2.5 (on 131). Between like-charged cases that differ only in the ion or the ligand, the 2741 changes were off by 67% of their measured mean size, and 92% of the 1754 of a power of ten or more had the right sign. Within one oxidation state, the 2708 changes were off by 67% of their measured mean size, and 92% of the 1736 of a power of ten or more had the right sign. The check of ωB97M-V, whose marks were 2 powers of ten, 50% and 85%, was missed."], "members": [{"member": "Cu", "note": "[Cu(H₂O)₄]⁺ + NH₃ ⇌ [Cu(NH₃)(H₂O)₂]⁺ + 2 H₂O.", "ωB97M-V": 5.5, "PBE0-D3(BJ)": 6.5, "r²SCAN-D4": 6.9, "CCSD(T)": 8.4}, {"member": "Ag", "note": "[Ag(H₂O)₄]⁺ + NH₃ ⇌ [Ag(NH₃)(H₂O)]⁺ + 3 H₂O. Its record lists a doubt.", "ωB97M-V": 2.3, "PBE0-D3(BJ)": 4.7, "r²SCAN-D4": 3.7}, {"member": "Au", "note": "[Au(H₂O)₂]⁺ + NH₃ ⇌ [Au(NH₃)(H₂O)]⁺ + H₂O.", "ωB97M-V": 9.2, "PBE0-D3(BJ)": 9.5, "r²SCAN-D4": 8.9, "CCSD(T)": 10.6}], "agreement": {"margin": 0.5, "all methods": {"on_each_member's_sign": {"agree": 3, "disagree": 0}, "on_each_pair's_order": {"agree": 3, "disagree": 0}}, "PBE0-D3(BJ) against ωB97M-V": {"on_each_member's_sign": {"agree": 3, "disagree": 0}, "on_each_pair's_order": {"agree": 3, "disagree": 0}, "mean_difference": 1.23, "mean_absolute_difference_as_percent_of_the_mean_size": 21.8, "mean_absolute_difference_in_changes_between_members_as_percent_of_their_mean_size": 30.4}, "r²SCAN-D4 against ωB97M-V": {"on_each_member's_sign": {"agree": 3, "disagree": 0}, "on_each_pair's_order": {"agree": 3, "disagree": 0}, "mean_difference": 0.833, "mean_absolute_difference_as_percent_of_the_mean_size": 18.2, "mean_absolute_difference_in_changes_between_members_as_percent_of_their_mean_size": 24.6}, "CCSD(T) against ωB97M-V": {"on_each_member's_sign": {"agree": 2, "disagree": 0}, "on_each_pair's_order": {"agree": 1, "disagree": 0}, "mean_difference": 2.15, "mean_absolute_difference_as_percent_of_the_mean_size": 29.3, "mean_absolute_difference_in_changes_between_members_as_percent_of_their_mean_size": 40.5}}}, {"quantity": "log₁₀ K of binding, with no outer waters", "methods_and_checks": ["Single points in def2-TZVPD and SMD water, with any CCSD(T) in a local approximation (DLPNO) and near its basis limit, on B3LYP-D4's structures and vibrations of the lowest forms that a learned potential proposed, at 25 °C. Each species' form was chosen by ωB97M-V, allowing for outer waters, and so needn't be its lowest without them, or in another method. Against 553 binding constants that were measured, or follow from measured constants, ωB97M-V's values with no outer waters were 9.3 powers of ten off on average (185% of their mean size), with a mean error of +9.3. The other methods' average misses were: PBE0-D3(BJ) 10.0, r²SCAN-D4 10.1, LC-ωPBE-D3(BJ) 10.4, CCSD(T) 9.1 (on 188). Between like-charged cases that differ only in the ion or the ligand, the 2741 changes were off by 121% of their measured mean size, and 93% of the 1754 of a power of ten or more had the right sign. Within one oxidation state, the 2708 changes were off by 120% of their measured mean size, and 93% of the 1736 of a power of ten or more had the right sign. The check of ωB97M-V, whose marks were 2 powers of ten, 50% and 85%, was missed."], "members": [{"member": "Cu", "note": "[Cu(H₂O)₄]⁺ + NH₃ ⇌ [Cu(NH₃)(H₂O)₂]⁺ + 2 H₂O.", "ωB97M-V": 9.1, "PBE0-D3(BJ)": 10.1, "r²SCAN-D4": 10.5, "LC-ωPBE-D3(BJ)": 10.6, "CCSD(T)": 11.9}, {"member": "Ag", "note": "[Ag(H₂O)₅]⁺ + NH₃ ⇌ [Ag(NH₃)(H₂O)₃]⁺ + 2 H₂O. Its record lists a doubt.", "ωB97M-V": 6.9, "PBE0-D3(BJ)": 7.9, "r²SCAN-D4": 7.4, "LC-ωPBE-D3(BJ)": 8.1, "CCSD(T)": 8.0}, {"member": "Au", "note": "[Au(H₂O)₂]⁺ + NH₃ ⇌ [Au(NH₃)(H₂O)]⁺ + H₂O.", "ωB97M-V": 15.0, "PBE0-D3(BJ)": 16.7, "r²SCAN-D4": 16.5, "LC-ωPBE-D3(BJ)": 16.0, "CCSD(T)": 16.4}], "agreement": {"margin": 0.5, "all methods": {"on_each_member's_sign": {"agree": 3, "disagree": 0}, "on_each_pair's_order": {"agree": 3, "disagree": 0}}, "PBE0-D3(BJ) against ωB97M-V": {"on_each_member's_sign": {"agree": 3, "disagree": 0}, "on_each_pair's_order": {"agree": 3, "disagree": 0}, "mean_difference": 1.23, "mean_absolute_difference_as_percent_of_the_mean_size": 11.9, "mean_absolute_difference_in_changes_between_members_as_percent_of_their_mean_size": 8.6}, "r²SCAN-D4 against ωB97M-V": {"on_each_member's_sign": {"agree": 3, "disagree": 0}, "on_each_pair's_order": {"agree": 3, "disagree": 0}, "mean_difference": 1.13, "mean_absolute_difference_as_percent_of_the_mean_size": 11.0, "mean_absolute_difference_in_changes_between_members_as_percent_of_their_mean_size": 12.3}, "LC-ωPBE-D3(BJ) against ωB97M-V": {"on_each_member's_sign": {"agree": 3, "disagree": 0}, "on_each_pair's_order": {"agree": 3, "disagree": 0}, "mean_difference": 1.23, "mean_absolute_difference_as_percent_of_the_mean_size": 11.9, "mean_absolute_difference_in_changes_between_members_as_percent_of_their_mean_size": 6.2}, "CCSD(T) against ωB97M-V": {"on_each_member's_sign": {"agree": 3, "disagree": 0}, "on_each_pair's_order": {"agree": 3, "disagree": 0}, "mean_difference": 1.77, "mean_absolute_difference_as_percent_of_the_mean_size": 17.1, "mean_absolute_difference_in_changes_between_members_as_percent_of_their_mean_size": 21.0}}}, {"quantity": "the product's shortest bond from the centre to that ligand, in Å", "methods_and_checks": ["B3LYP-D4 in C-PCM water, with no outer waters. Each species' form was chosen by ωB97M-V, allowing for outer waters, and so needn't be its lowest without them, or in another method."], "members": [{"member": "Cu", "note": "In [Cu(NH₃)(H₂O)₂]⁺.", "B3LYP-D4": 1.941}, {"member": "Ag", "note": "In [Ag(NH₃)(H₂O)₃]⁺.", "B3LYP-D4": 2.203}, {"member": "Au", "note": "In [Au(NH₃)(H₂O)]⁺.", "B3LYP-D4": 2.04}]}]}